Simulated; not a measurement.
{"formula": "ZnMnSi2O6", "space_group": "C2/c", "property": "band gap and magnetic moments under pressure", "method": {"name": "r²SCAN+U (U = 1.7 eV on Mn), from cells of slightly less and more volume with the shape and atoms relaxed, at 0 K", "program": "dft", "known_error": "In our tests of r²SCAN on nine mostly stiff crystals without moments, the gap's dE/d ln V was on average 1.0 eV from the measured one and its dE/dP 7 meV per GPa, though a soft crystal's error per GPa can be many times that, and those tests say nothing of a magnet's slopes."}, "notes": ["The remaining notes are on the crystal's structure and ground state.", "In our tests on oxides of divalent Mn or Ni, the gap in r²SCAN with a U was mostly too narrow, by up to 1.8 eV.", "r²SCAN+U can choose the wrong magnetic order, or give one to a crystal that really has none."], "structure": {"cell": {"a": 9.823, "b": 9.398, "c": 5.355, "beta": 110.96}, "sites": [["Zn", "4e", 0, 0.236, 0.25], ["Mn", "4e", 0, 0.8941, 0.25], ["Si", "8f", 0.1958, 0.4172, 0.7186], ["O", "8f", 0.1177, 0.266, 0.6167], ["O", "8f", 0.1265, 0.0867, 0.1627], ["O", "8f", 0.1451, 0.4756, 0.9599]], "relaxed_in": "r²SCAN+U (U = 1.7 eV on Mn)", "starting_structure": "a calculated one from the Materials Project"}, "values": {"gap_slope_with_pressure_meV_per_GPa": -19.3, "gap_slope_with_log_volume_eV": 1.69, "least_direct_gap_slope_with_log_volume_eV": 1.78, "log_moment_slope_with_log_volume": 0.02, "hydrostatic_bulk_modulus_GPa": 87.4}, "ground_state": {"method": "r²SCAN+U", "program": "dft", "energy_above_hull_meV_per_atom": 11, "band_gap_eV": 2.93, "magnetic_order": "antiferromagnetic"}, "notes_on_the_results": {"notes": ["With 2% less and more volume (steps of 0.02 in ln V), and the shape and atoms relaxed, in the same magnetic order, the pressure changes by +1.85 and −1.65 GPa, which is a bulk modulus of 87.4 GPa. Each 1% of volume changes a by 0.48%, b by 0.41% and c by 0.29%, and the angles too.", "The r²SCAN+U gap changes by −34 meV when squeezed and by +33 meV when stretched, so dE/d ln V is 1.69 eV and dE/dP is −19.3 meV per GPa.", "The least direct gap changes by −36 meV when squeezed and by +35 meV when stretched, so its dE/d ln V is 1.78 eV and its dE/dP is −20.3 meV per GPa.", "The integral of the spin density's size, which is 0.50 μB per atom, changes by −0.03% when squeezed and by +0.03% when stretched, so d ln m/d ln V is 0.02."]}, "run_times": {"this_property": ["r²SCAN+U relaxation in a fixed cell, 9 runs (40 atoms, 84 k-points, spin-polarised): from 42 s (2 steps) to 93 s (5 steps) on 16 vCPUs (AMD EPYC), summing to 9.2 min.", "r²SCAN+U single point with band energies, 3 runs (40 atoms, 84 k-points, spin-polarised): from 61 s (bands at 56 k-points) to 70 s (bands at 72 k-points) on 16 vCPUs (AMD EPYC), summing to 3.2 min.", "Together these used 3.3 vCPU-hours."]}}